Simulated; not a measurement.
{"formula": "BeCN2", "space_group": "I-4m2", "property": "point defect", "of": {"defect": "S on N's site"}, "method": {"name": "HSE06 supercell at one k-point, with the atoms held where r²SCAN left them after a search in PBEsol, and corrected for its size", "program": "VASP 6.6.1, with our DFT code for the band gap and the permittivities, and pydefect 0.10.1 for the correction"}, "notes": ["Charges from +1 to −3 were calculated, in a supercell of 80 atoms whose images lie 9.5 Å apart. There, at one mean-value k-point, away from Γ, VASP relaxed 14 defect structures with PBEsol, and then, with r²SCAN, the best at each charge that the defect held. A relaxation stops, often at its first step in the second functional, once it is predicted to gain under 4 meV more in the first or 8 meV in the second, and that gain is counted. One that runs out of steps may have up to 50 meV left. The size correction (after Kumagai and Oba) uses a static permittivity of 4.4 to 10.4 by axis.", "Only the nearest neighbours are listed, so longer bonds may be left out.", "The remaining notes are on the crystal's structure and ground state.", "The gap in r²SCAN is typically 20 to 30% too narrow, by our tests."], "caution": "Some of these results are doubtful; see the notes after them.", "values": {"host_band_gap_eV": 5.01, "stable_charges": [1, -1, -2], "transition_levels": [{"charges": "+1/-1", "above_valence_band_eV": 2.17, "below_conduction_band_eV": 2.84}, {"charges": "-1/-2", "above_valence_band_eV": 4.46, "below_conduction_band_eV": 0.54}]}, "structure": {"cell": {"a": 2.97, "c": 8.571}, "sites": [["Be", "2a", 0, 0, 0], ["C", "2c", 0, 0.5, 0.25], ["N", "4f", 0, 0.5, 0.1076]], "relaxed_in": "r²SCAN", "starting_structure": "a calculated one from the Alexandria database"}, "ground_state": {"method": "r²SCAN", "program": "our DFT code", "energy_above_hull_meV_per_atom": 57, "magnetic_order": "none"}, "notes_on_the_results": {"notes": ["VASP then ran HSE06 on five of the defect's structures and on the perfect cell, with the atoms held. Those are the states that were stable in r²SCAN or might become so, and the hybrid hasn't tested any other charge. The valence-band top is the perfect cell's highest level, moved by r²SCAN's step from its k-point to the true top, and the gap of 5.0 eV is HSE06's by our DFT code.", "As the Fermi level rises through the gap, the defect's charge goes from +1 to −1, then −2. (+1/−1) lies 2.17 eV above the valence-band top and 2.84 eV below the conduction-band bottom. It takes more than one electron at once (negative U), and there the charge 0 lies 0.33 eV higher. (−1/−2) lies 4.46 eV above the valence-band top and 0.54 eV below the conduction-band bottom.", "Counting from the valence-band top, the study from r²SCAN's energies, in the same gap, has (+1/−1) at 2.21 eV; (−1/−2) at 4.35 eV.", "At a charge of +1, it has 1 C at 1.56 Å, where N had 1 C at 1.22 Å. At a charge of −1, it has 1 C at 1.73 Å and 2 Be at 2.06 Å, where N had 1 C at 1.22 Å and 2 Be at 1.75 Å, and lies 0.3 Å off the site, and 2 C atoms have moved 0.7 to 0.8 Å off their sites. At a charge of −2, with one unpaired electron and 73% of the atoms' spin on two N and one C, it has 1 C at 1.74 Å and 2 Be at 2.03 Å, where N had 1 C at 1.22 Å and 2 Be at 1.75 Å, and lies 0.3 Å off the site, and 2 C atoms have moved 0.7 to 0.9 Å off their sites.", "In the study in r²SCAN, the last electron at a charge of −2 is bound hardly more deeply, if at all, than one that traps itself in the perfect crystal, which gains perhaps 0.74 eV with its self-interaction avoided. So it may belong or pass to the host, and that charge may not be stable. HSE06 often makes so wide a gap too narrow, by a few tenths of an eV or, in the widest, by over 2 eV, so levels may lie further from one edge or both than is given, and one just inside the true gap may be missed.", "The remaining notes are on the crystal's structure and ground state.", "The crystal lies 57 meV per atom above another structure of this formula, one from our own calculations in space group Cmc2_1."], "on_the_method": {"known_error": "Twenty donors' levels were 0.13 eV from measured ones on average, but the eight deeper than 0.1 eV were 0.3 off and the worst 1.2."}}, "run_times": {"this_property": ["Our DFT code, r²SCAN single point (4 atoms, 243 k-points): 4 s on 4 vCPUs (AMD EPYC).", "Our DFT code, HSE06 single point with band energies (4 atoms, 147 k-points, bands at 4 k-points): 41 s on 16 vCPUs (AMD EPYC).", "Our DFT code, r²SCAN single point with band energies (4 atoms, 512 k-points, bands at 4 k-points): 4 s on 4 vCPUs (AMD EPYC).", "Our DFT code, r²SCAN DFPT Γ-point phonons, permittivity and Born charges with their ground state (4 atoms, 243 k-points, further k-points of its own for the field's response): 11 s on 4 vCPUs (AMD EPYC).", "pydefect, finite-size charge corrections, 19 runs: 2 to 7 s each on 4 vCPUs, summing to 92 s.", "Its runs, timed or not, include those on the perfect crystal, and the semilocal search for the defect's structures."]}}